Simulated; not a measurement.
{"series": "an adatom's exchange into the top layer, as the face changes (dopant: Ge; its sublattice: cation sites; crystal: AlN; cover: none)", "what_changes": "the face", "about": "These values are gathered from the members' own records, and the series may have further members that aren't given here. A pair of members is compared in the methods that have both. The methods disagree on it if two put it in opposite orders, each by more than any stated margin, and it's otherwise too close to tell if one is within that margin. Signs are counted likewise. A percentage is null where the mean size is within the margin. Agreement between methods doesn't show that they're right.", "quantities": [{"quantity": "the barrier from the lowest earlier minimum on the surface to the saddle, in eV", "methods_and_checks": ["Plane-wave PAW DFT on slabs in the DFT code, with no zero-point terms. A learned potential proposed the structures, r²SCAN+rVV10 converged them, and any other method is a single point on those. This sort of step hasn't been checked against measurements. Where 17 of our saddles' energies from the gas were set against experiments, mostly for small molecules on silicon and metals, r²SCAN+rVV10 was off by 0.38 eV on average (70% of their mean size), and too low in 16. On the same structures the error was 0.30 eV (55%) in rev-vdW-DF2, 0.28 eV (51%) in RPBE. RPBE has no dispersion term, so can put a state that dispersion binds, as it does a large adsorbed molecule, far too high. The methods' agreement is therefore also counted without it."], "members": [{"member": "(10-10)", "r²SCAN+rVV10": 2.47, "HSE06-D3(BJ)": 2.51, "rev-vdW-DF2": 2.28, "RPBE": 2.27, "ωB97M-V": 2.64}, {"member": "(11-20)", "note": "Its own record lists a doubt. ", "r²SCAN+rVV10": 2.63, "HSE06-D3(BJ)": 2.67, "rev-vdW-DF2": 2.53, "RPBE": 2.5}], "agreement": {"margin": 0.03, "all methods but RPBE": {"on_each_member's_sign": {"agree": 2, "disagree": 0}, "on_each_pair's_order": {"agree": 1, "disagree": 0}}, "all methods": {"on_each_member's_sign": {"agree": 2, "disagree": 0}, "on_each_pair's_order": {"agree": 1, "disagree": 0}}, "HSE06-D3(BJ) against r²SCAN+rVV10": {"on_each_member's_sign": {"agree": 2, "disagree": 0}, "on_each_pair's_order": {"agree": 1, "disagree": 0}, "mean_difference": 0.04, "mean_absolute_difference_as_percent_of_the_mean_size": 1.6, "mean_absolute_difference_in_changes_between_members_as_percent_of_their_mean_size": 0.0}, "rev-vdW-DF2 against r²SCAN+rVV10": {"on_each_member's_sign": {"agree": 2, "disagree": 0}, "on_each_pair's_order": {"agree": 1, "disagree": 0}, "mean_difference": -0.145, "mean_absolute_difference_as_percent_of_the_mean_size": 5.7, "mean_absolute_difference_in_changes_between_members_as_percent_of_their_mean_size": 56.3}, "RPBE against r²SCAN+rVV10": {"on_each_member's_sign": {"agree": 2, "disagree": 0}, "on_each_pair's_order": {"agree": 1, "disagree": 0}, "mean_difference": -0.165, "mean_absolute_difference_as_percent_of_the_mean_size": 6.5, "mean_absolute_difference_in_changes_between_members_as_percent_of_their_mean_size": 43.8}}}, {"quantity": "the largest rise on the whole way from the reactants to the products, any desorption included, in eV", "methods_and_checks": ["Plane-wave PAW DFT on slabs in the DFT code, with no zero-point terms. A learned potential proposed the structures, r²SCAN+rVV10 converged them, and any other method is a single point on those. This sort of step hasn't been checked against measurements. Where 17 of our saddles' energies from the gas were set against experiments, mostly for small molecules on silicon and metals, r²SCAN+rVV10 was off by 0.38 eV on average (70% of their mean size), and too low in 16. On the same structures the error was 0.30 eV (55%) in rev-vdW-DF2, 0.28 eV (51%) in RPBE. RPBE has no dispersion term, so can put a state that dispersion binds, as it does a large adsorbed molecule, far too high. The methods' agreement is therefore also counted without it."], "members": [{"member": "(10-10)", "r²SCAN+rVV10": 2.47, "HSE06-D3(BJ)": 2.51, "rev-vdW-DF2": 2.28, "RPBE": 2.27, "ωB97M-V": 2.64}, {"member": "(11-20)", "note": "Its own record lists a doubt. ", "r²SCAN+rVV10": 2.63, "HSE06-D3(BJ)": 2.67, "rev-vdW-DF2": 2.53, "RPBE": 2.5}], "agreement": {"margin": 0.03, "all methods but RPBE": {"on_each_member's_sign": {"agree": 2, "disagree": 0}, "on_each_pair's_order": {"agree": 1, "disagree": 0}}, "all methods": {"on_each_member's_sign": {"agree": 2, "disagree": 0}, "on_each_pair's_order": {"agree": 1, "disagree": 0}}, "HSE06-D3(BJ) against r²SCAN+rVV10": {"on_each_member's_sign": {"agree": 2, "disagree": 0}, "on_each_pair's_order": {"agree": 1, "disagree": 0}, "mean_difference": 0.04, "mean_absolute_difference_as_percent_of_the_mean_size": 1.6, "mean_absolute_difference_in_changes_between_members_as_percent_of_their_mean_size": 0.0}, "rev-vdW-DF2 against r²SCAN+rVV10": {"on_each_member's_sign": {"agree": 2, "disagree": 0}, "on_each_pair's_order": {"agree": 1, "disagree": 0}, "mean_difference": -0.145, "mean_absolute_difference_as_percent_of_the_mean_size": 5.7, "mean_absolute_difference_in_changes_between_members_as_percent_of_their_mean_size": 56.3}, "RPBE against r²SCAN+rVV10": {"on_each_member's_sign": {"agree": 2, "disagree": 0}, "on_each_pair's_order": {"agree": 1, "disagree": 0}, "mean_difference": -0.165, "mean_absolute_difference_as_percent_of_the_mean_size": 6.5, "mean_absolute_difference_in_changes_between_members_as_percent_of_their_mean_size": 43.8}}}, {"quantity": "the reaction energy, in eV", "methods_and_checks": ["Plane-wave PAW DFT on slabs in the DFT code, with no zero-point terms. A learned potential proposed the structures, r²SCAN+rVV10 converged them, and any other method is a single point on those. This sort of step hasn't been checked against measurements. Where 17 of our saddles' energies from the gas were set against experiments, mostly for small molecules on silicon and metals, r²SCAN+rVV10 was off by 0.38 eV on average (70% of their mean size), and too low in 16. On the same structures the error was 0.30 eV (55%) in rev-vdW-DF2, 0.28 eV (51%) in RPBE. RPBE has no dispersion term, so can put a state that dispersion binds, as it does a large adsorbed molecule, far too high. The methods' agreement is therefore also counted without it."], "members": [{"member": "(10-10)", "r²SCAN+rVV10": 1.31, "HSE06-D3(BJ)": 1.22, "rev-vdW-DF2": 1.16, "RPBE": 1.22, "ωB97M-V": 1.07}, {"member": "(11-20)", "note": "Its own record lists a doubt. ", "r²SCAN+rVV10": 1.18, "HSE06-D3(BJ)": 1.12, "rev-vdW-DF2": 1.14, "RPBE": 1.15}], "agreement": {"margin": 0.03, "all methods but RPBE": {"on_each_member's_sign": {"agree": 2, "disagree": 0}, "on_each_pair's_order": {"agree": 0, "disagree": 0, "too_close_to_tell": 1}}, "all methods": {"on_each_member's_sign": {"agree": 2, "disagree": 0}, "on_each_pair's_order": {"agree": 0, "disagree": 0, "too_close_to_tell": 1}}, "HSE06-D3(BJ) against r²SCAN+rVV10": {"on_each_member's_sign": {"agree": 2, "disagree": 0}, "on_each_pair's_order": {"agree": 1, "disagree": 0}, "mean_difference": -0.075, "mean_absolute_difference_as_percent_of_the_mean_size": 6.0, "mean_absolute_difference_in_changes_between_members_as_percent_of_their_mean_size": 23.1}, "rev-vdW-DF2 against r²SCAN+rVV10": {"on_each_member's_sign": {"agree": 2, "disagree": 0}, "on_each_pair's_order": {"agree": 0, "disagree": 0, "too_close_to_tell": 1}, "mean_difference": -0.095, "mean_absolute_difference_as_percent_of_the_mean_size": 7.6, "mean_absolute_difference_in_changes_between_members_as_percent_of_their_mean_size": 84.6}, "RPBE against r²SCAN+rVV10": {"on_each_member's_sign": {"agree": 2, "disagree": 0}, "on_each_pair's_order": {"agree": 1, "disagree": 0}, "mean_difference": -0.06, "mean_absolute_difference_as_percent_of_the_mean_size": 4.8, "mean_absolute_difference_in_changes_between_members_as_percent_of_their_mean_size": 46.2}}}]}